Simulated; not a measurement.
{"formula": "As2O5", "space_group": "P4_12_12", "property": "point defect", "of": {"defect": "F on O's site", "site": ["O", "4a", 0.4444, 0.4444, 0]}, "method": {"name": "HSE06 supercell at one k-point, with the atoms held where r²SCAN left them after a search in PBEsol, and corrected for its size", "program": "VASP 6.6.1, with our DFT code for the band gap and the permittivities, and pydefect 0.10.1 for the correction"}, "notes": ["Charges from +1 to −1 were calculated, in a supercell of 84 atoms whose images lie 9.8 Å apart. There, at one mean-value k-point, away from Γ, VASP relaxed twelve defect structures with PBEsol, and then, with r²SCAN, the best at each charge that the defect held. A relaxation stops, often at its first step in the second functional, once it is predicted to gain under 4 meV more in the first or 8 meV in the second, and that gain is counted. One that runs out of steps may have up to 50 meV left. The size correction (after Kumagai and Oba) uses a static permittivity of 8.1 to 10.7 by axis. Of three sites it is on the one that is lowest at a charge of +1, by 0.45 and 0.84 eV in PBEsol. Its other charges were started only there, and on another site its levels may differ.", "Only the nearest neighbours are listed, so longer bonds may be left out.", "The remaining notes are on the crystal's structure and ground state.", "A measured crystal that otherwise matches it is reported with a distortion to a lower symmetry, which the calculated one lacks.", "The gap in r²SCAN is typically 20 to 30% too narrow, by our tests."], "caution": "Some of these results are doubtful; see the notes after them.", "structure": {"cell": {"a": 8.609, "c": 4.634}, "sites": [["As", "4a", 0.0978, 0.0978, 0], ["As", "4a", 0.7159, 0.7159, 0], ["O", "4a", 0.4444, 0.4444, 0], ["O", "8b", 0.0244, 0.7552, 0.6742], ["O", "8b", 0.1554, 0.264, 0.7692]], "relaxed_in": "r²SCAN", "starting_structure": "a measured one from the Crystallography Open Database"}, "values": {"host_band_gap_eV": 3.69, "stable_charges": null, "transition_levels": [{"charges": "+1/-1", "above_valence_band_eV": null, "below_conduction_band_eV": null}]}, "ground_state": {"method": "r²SCAN", "program": "our DFT code", "energy_above_hull_meV_per_atom": 0, "magnetic_order": "none"}, "notes_on_the_results": {"notes": ["VASP then ran HSE06 on three of the defect's structures and on the perfect cell, with the atoms held. Those are the states that were stable in r²SCAN or might become so, and the hybrid hasn't tested any other charge. The valence-band top is the perfect cell's highest level, moved by r²SCAN's step from its k-point to the true top, and the gap of 3.7 eV is HSE06's by our DFT code.", "As the Fermi level rises through the gap, the defect's charge seems to go from +1 to −1. (+1/−1) isn't settled: at a charge of 0, the study in r²SCAN, with self-interaction taken out, traps its electron, and the hybrid binds it less than that study does, and by under 0.6 eV if at all, on a structure from that study. Whatever that state's energy, the charges +1 and −1 cross 3.47 eV above the valence-band top and 0.22 eV below the conduction-band bottom, so the donor level is at least that deep. The charge of −1 may not be stable at all, since the state at a charge of 0 may lie lower.", "Counting from the valence-band top, the study from r²SCAN's energies, in the same gap, has (+1/0) at 3.07 eV. That study's energy at a charge of 0 isn't plain r²SCAN's, whose self-interaction tends to spread a carrier. The trapped electron's energy is taken from its orbital, as calculated in the same structure without that carrier. Not all of that study's levels are settled.", "At a charge of +1, it has 2 As at 1.96 to 1.99 Å, where O had 2 As at 1.79 Å. At a charge of −1, it has 1 As at 1.78 Å, where O had 2 As at 1.79 Å (of which 1 As is now 2.39 Å away), and lies 0.4 Å off the site, and one O atom has moved 0.8 Å away from the defect's site.", "With self-interaction taken out, the study in r²SCAN traps an electron 0.62 eV from the conduction-band bottom, at a charge of 0. Methods can differ by half an eV or more on such a carrier, even on one structure.", "At a charge of −1 the extra electrons spread widely from each of the search's usual starting structures that settled in PBEsol, whose conduction band lies too low. So three distorted starting structures were relaxed again at a k-point where that band lies 0.88 eV higher. The lowest structure that kept those electrons localised was relaxed in r²SCAN at the usual k-point, and kept them there too.", "These further numbers aren't settled. A state at a charge of 0 isn't counted, since a carrier is bound less than in r²SCAN with its self-interaction taken out. If it is counted, then by HSE06's own states, at +1, 0 and −1, the metastable (+1/0) lies 0.03 eV below the conduction-band bottom.", "No starting structure put a second electron into the first one's distortion, so a state with two may lie lower than any here, which would deepen its level or add one.", "HSE06 often makes so wide a gap too narrow, by a few tenths of an eV or, in the widest, by over 2 eV, so levels may lie further from one edge or both than is given, and one just inside the true gap may be missed."], "on_the_method": {"known_error": "Twenty donors' levels were 0.13 eV from measured ones on average, but the eight deeper than 0.1 eV were 0.3 off and the worst 1.2."}}, "run_times": {"this_property": ["Our DFT code, r²SCAN single point (28 atoms, 24 k-points): 13 s on 4 vCPUs (AMD EPYC).", "Our DFT code, HSE06 single point (28 atoms, 45 k-points): 75 s on 16 vCPUs (AMD EPYC).", "Our DFT code, r²SCAN single point with band energies (28 atoms, 64 k-points, bands at 4 k-points): 26 s on 4 vCPUs (AMD EPYC).", "Our DFT code, r²SCAN DFPT Γ-point phonons, permittivity and Born charges with their ground state (28 atoms, 54 k-points, further k-points of its own for the field's response): 1.9 min on 16 vCPUs (AMD EPYC).", "pydefect, finite-size charge corrections, 17 runs: 2 to 7 s each on 4 vCPUs, summing to 41 s.", "Its runs, timed or not, include those on the perfect crystal, and the semilocal search for the defect's structures."]}}